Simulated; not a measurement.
{"formula": "TlHgScBr6", "space_group": "P312", "property": "refractive index and optical absorption", "method": {"name": "r²SCAN+rVV10 by independent particles, moved to HSE06's gap, without excitons, local fields, phonons or spin–orbit coupling", "program": "dft", "known_error": "In our tests on 54 crystals with direct gaps over 1.2 eV, it missed the refractive index measured below the gap by 3% on average, while Abbe numbers were about a quarter too high, and absorption near the edge was often only half the measured."}, "notes": ["If p, d or f levels of Tl and Hg form a band edge, spin–orbit coupling mixes them, which can brighten a weak or forbidden transition, though not one that parity forbids, and can shrink the spread between polarisations.", "The onsets share the error of HSE06's gap. In our tests on 150 semiconductors to which it gave 1 to 4 eV, HSE06 missed the measured gap by 0.3 eV on average, and was up to about 1 eV too narrow in ionic ones.", "In our tests on five halides of Tl or Pb, HSE06's gap with the coupling was 0.4 to 1.0 eV narrower than the measured one.", "The remaining notes are on the crystal's structure and ground state.", "The gap of a halide in r²SCAN+rVV10 is typically 25 to 35% too narrow, by our tests."], "structure": {"cell": {"a": 7.092, "c": 6.895}, "sites": [["Tl", "1a", 0, 0, 0], ["Hg", "1d", "1/3", "2/3", 0.5], ["Sc", "1f", "2/3", "1/3", 0.5], ["Br", "6l", 0.3826, 0.0165, 0.2713]], "relaxed_in": "r²SCAN+rVV10", "starting_structure": "a calculated one from the Alexandria database"}, "values": {"refractive_index_at_long_wavelengths": 2.07, "electronic_permittivity": 4.3, "refractive_index_at_589_nm": 2.19, "refractive_index_at_589_nm_by_polarisation": {"across c": 2.21, "along c": 2.15}, "birefringence_at_long_wavelengths": 0.037, "birefringence_at_589_nm": 0.054, "abbe_number": 11, "onset_of_direct_absorption_at_1_per_μm_eV": 2.9, "onset_above_band_gap_eV": 0.21, "onset_of_direct_absorption_at_10_per_μm_eV": 3.76, "direct_absorption_at_589_nm_per_μm": 0, "efficiency_of_an_ideal_solar_cell_0.5_μm_thick_by_direct_absorption_percent": 5.2}, "ground_state": {"method": "r²SCAN+rVV10", "program": "dft", "energy_above_hull_meV_per_atom": 50, "magnetic_order": "none"}, "notes_on_the_results": {"notes": ["Every transition is moved up by 0.65 eV, which makes the least direct gap 2.84 eV, as in HSE06. The band gap in HSE06 is 2.68 eV, and without phonons nothing is absorbed between the two.", "The transition across r²SCAN+rVV10's least direct gap, at A, is weak: its Kane energy 2|p|²/m is 0.51 eV, as a mean over polarisations (0.00 across c and 1.5 along c). The first transition at that point whose mean Kane energy is 1 eV or more lies 0.89 eV higher.", "Some polarisation reaches 1 per μm at 2.84 eV, and at 3.00 eV all of them do, a spread of 0.16 eV. By axis, it is first reached at 3.00 eV across c and 2.84 eV along c.", "Up to 10 eV, the mean ε₂, smoothed by 0.1 eV, has 6 peaks, of which the lowest in energy and the most prominent are 0.88 at 3.3 eV, 4.3 at 4.0 eV, 5.4 at 5.9 eV and 3.3 at 9.1 eV.", "Sunlight (AM1.5G) offers 4.1 mA/cm² above the band gap of 2.68 eV, of which a film 500 nm thick on a mirror, with no reflection at its front, absorbs 2.4 by direct transitions. With only the radiative loss of a perfect absorber with that gap, a film's efficiency would be 5.2%.", "Spin–orbit coupling, which is left out, narrows the band gap by 0.08 eV, but hardly changes the least direct one."]}, "run_times": {"this_property": ["HSE06 single point with band energies (9 atoms, 4×4×4 k-mesh, bands at 3 k-points): 23 s on 16 vCPUs (AMD EPYC).", "r²SCAN+rVV10 single point with independent-particle optics (9 atoms, 4×4×4 k-mesh, 100 bands, k·p interpolation between the k-points): 93 s on 4 vCPUs (Intel Xeon).", "r²SCAN+rVV10 single point with independent-particle optics (9 atoms, 4×4×4 k-mesh, 1 k-point for the optics, 24 empty bands): 29 s on 4 vCPUs (Intel Xeon).", "Together these used 14 vCPU-minutes."]}}